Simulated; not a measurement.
{"property": "capture of carriers at a defect's level", "host": "SiGe, ordered as zinc blende (the real alloy is random)", "formula": "SiGe", "space_group": "F-43m", "defect": "Ga on a site of Si next to an interstitial H", "symbol": "Ga_Si–H_i", "level": "(-1/-2)", "method": "Every value is calculated by DFT, and not measured, in our plane-wave PAW DFT code. Each is under its method's name: the screened hybrid HSE06; DD-r²SCAN, which is r²SCAN with a share of 1/ε∞ = 0.081 of unscreened exact exchange; the middle-range hybrid HISS; or plain r²SCAN, whose gap is too narrow. The cell has 216 sites, on r²SCAN's lattice, with a shifted 2×2×2 k-mesh and smooth cutoffs centred on 480 eV (HSE06 and HISS) and 510 eV (DD-r²SCAN and r²SCAN). The defect's runs and the band edges take large frozen cores for Ge. Each charge's start came from a search of many sites, shapes and spins in r²SCAN and HSE06, on an earlier build. HSE06 relaxed those starts. To find two states that a downhill path joins, one charge's structure is then given the other charge and relaxed. Each method relaxed both states at those spins, and followed each along the line through the minima, with closed shells kept unpolarised. Lower electronic states were searched for at both minima's structures, and not at the other points. The points take a looser SCF tolerance than the default, which moved a test's energy by under 0.2 meV. Where the carrier leaves its orbital on the defect, the difference of the two curves is extended as a straight line. Levels have Kumagai and Oba's correction (Phys. Rev. B 89, 195205), and count from that method's own band edges. Cross-sections follow Alkauskas, Yan and Van de Walle (Phys. Rev. B 90, 075202), on each method's anharmonic curves. All take HSE06's electron–phonon coupling with the bands within 26 meV of the edge, uncorrected for the cell's charge, and a point charge's Sommerfeld factor at HSE06's harmonic mean mass. That analysis is by our own code. There is no spin–orbit coupling, dispersion term, vibrational entropy or narrowing of the gap by vibrations.", "lab_check": {"result": "This kind missed most of the marks that were set before it was compared with measurements. Only its levels passed. The figures are HSE06's, mostly for Si, Ge and GaN, and no gate oxide or silicon nitride was checked.", "levels": "Passed in HSE06 and DD-r²SCAN, and missed in the other two. 55 of 57 were found, and missed by 0.13 eV on average (10% of the gap), and by up to 0.67. DD-r²SCAN's missed by 0.13, HISS's by 0.18 and r²SCAN's by 0.28. Differences within a host missed by 0.14 eV, which is 90% of their mean size, though those over 0.2 eV had the right sign in 93% of pairs. The only three in oxides (Ga₂O₃ and ZnO) were all about 0.4 eV too shallow (34 to 71% of their depth). HSE06's gaps of GaN and AlN are 8% too narrow, and the other hybrids' 5 to 16% too wide. Oxides' gaps may be further off.", "relaxation_energies": "Missed. 20 were too large by 0.17 eV on average (53% of the measured mean), as an offset and not a factor, and the other hybrids' were larger still. In GaN about 0.07 eV of that comes from how the measured ones are defined. Changes within a host were good to 28%, and those over 0.1 eV had the right sign in 96% of pairs. Ten phonon energies were 37% too low, largely as they leave out the ions beyond the cell.", "light": "Missed. All 16 energies were too low, by 0.45 eV on average (17%; DD-r²SCAN's missed by 12% and HISS's by 11%) and by up to 1.3 in ZnO, though changes over 0.2 eV within a host all had the right sign. Ten widths in GaN were within 11% on average, but their order was unreliable.", "cross_sections": "Missed badly. 30 of 44 got a value. The 16 that release under three times their relaxation energy were off by a median factor of 10, and by up to 10⁵. The other 14 were off by a median factor of about 6,000, and by up to 10¹⁰ or more, nearly all too low, as were all 7 at attractive centres.", "barriers": "Missed. The cross-sections' own had a value for only 11, which missed by 0.02 eV on average, or as much as their size. Of the 16 classical barriers on the curves, 8 were under 0.1 eV, and the rest were 0.12 to 2.3 eV. So a high barrier or a small cross-section here doesn't show that the real capture is slow."}, "known_error": "A random sample, of 69 levels of 25 defects, was repeated in HSE06 in a cell about twice as large, at one k-point. In gaps over 2 eV the levels moved by 0.3% of the gap on average, the relaxation energies by 1.5% of their mean and the barriers by 5% of theirs. In narrower gaps those were 1.3%, 7% and 27%, the last mostly in a few cases. Cross-sections typically moved under twofold, but at worst by over 10⁵ (in Ge). By the later, fuller set of those repeats, about one in nine distances between the minima, and one in seven Huang–Rhys factors, moved by 10% or more. Searching 26 crossings in all coordinates changed their barriers by about 20% of their mean, and lowered 5 by over 0.1 eV. In a small cell, VASP's HSE06 repeated 172 sums of the two relaxation energies to 0.3% of their mean in the wider gaps, and to 0.5% in the narrower. In one more it ended in another electronic state, and was 55% higher. A barrier that rests on an extended curve is rough. Searching 61 defects again, with three times the random moves, found a lower state at 7 of their 183 stable charges (4%).", "definitions": "Q is the mass-weighted distance along the straight line from the higher charge's minimum (x = 0) to the lower's (x = 1). A charge's relaxation energy is its energy at the other's structure above its own minimum. Its phonon energy is from the cell's curvature along Q about that minimum, and its Huang–Rhys factor counts the phonons in its relaxation. A barrier on the curves is the least classical energy at which the two states meet, with the carrier at its band's edge. Tunnelling or a crossing off the line can make a real activation energy far lower, and a repulsive centre's field adds to it. Marcus's is (released − λ)²/4λ, for the mean relaxation energy λ, where the two are within twofold. A capture is inverted if it releases more than the final charge's relaxation energy. Light's energies are vertical ones, between the level and that band's edge. They're given where they lie in the gap and both charges keep the carrier on the defect, and don't show that it glows. A width is at half height, for a Gaussian. It takes one vibration along the line for all those in the cell, and so is narrower than they would give wherever soft and stiff ones both take part. A cross-section is for direct capture by many phonons alone, into one final structure, and is the coefficient over √(3kT/m), with the density-of-states mass. It leaves out capture through excited or hydrogen-like states, other vibrations, Auger capture and light, so a real one can be far larger. The carrier is taken to be in its band, though many oxides trap holes by themselves. A host's atom between the sites, with an empty site beside it, has sometimes just swung aside by about 1 Å, with its bonds whole. A small v is a vacancy.", "notes_with_values_in_HSE06_unless_they_name_another_method": ["Some of these results are doubtful; see the notes after them."], "band_gap_eV": {"HSE06": 1.09, "DD-r²SCAN": 1.1, "HISS": 1.35, "r²SCAN": 0.77}, "level_above_valence_band_eV": {"HSE06": 0.46, "DD-r²SCAN": 0.46, "HISS": 0.65, "r²SCAN": 0.3}, "distance_between_the_minima_u½Å": {"HSE06": 1.67, "DD-r²SCAN": 1.6, "HISS": 2.27, "r²SCAN": 1.33}, "longest_move_of_an_atom_Å": {"HSE06": 0.15, "DD-r²SCAN": 0.14, "HISS": 0.22, "r²SCAN": 0.11}, "states": [{"charge": -1, "net_spin_μB": 1, "structure_in_HSE06": "One H lies between the sites, with 1 Si at 1.56 Å. One Ga lies on a 4-fold site of Si, with 4 Ge at 2.42 to 2.44 Å and 1 H at 2.61 Å. Those two atoms are 2.61 Å apart.", "relaxation_energy_eV": {"HSE06": 0.1, "DD-r²SCAN": 0.09, "HISS": 0.14, "r²SCAN": 0.05}, "phonon_energy_meV": {"HSE06": 17, "DD-r²SCAN": 17, "HISS": 15, "r²SCAN": 17}, "Huang_Rhys_factor": {"HSE06": 5.7, "DD-r²SCAN": 5.2, "HISS": 9.2, "r²SCAN": 3.1}}, {"charge": -2, "net_spin_μB": 0, "structure_in_HSE06": "One H lies between the sites, with 1 Si at 1.60 Å. One Ga lies on a 4-fold site of Si, with 4 Ge at 2.42 to 2.43 Å and 1 H at 2.60 Å. Those two atoms are 2.60 Å apart.", "relaxation_energy_eV": {"HSE06": 0.12, "DD-r²SCAN": 0.11, "HISS": 0.26, "r²SCAN": 0.08}, "phonon_energy_meV": {"HSE06": 20, "DD-r²SCAN": 19, "HISS": 23, "r²SCAN": 20}, "Huang_Rhys_factor": {"HSE06": 6.3, "DD-r²SCAN": 5.7, "HISS": 12.0, "r²SCAN": 4.1}}], "electron_capture": {"reaction": "Ga_Si–H_i(-1) + e⁻ → Ga_Si–H_i(-2)", "centre": "repulsive", "energy_released_eV": {"HSE06": 0.63, "DD-r²SCAN": 0.64, "HISS": 0.7, "r²SCAN": 0.47}, "barrier_on_the_curves_eV": {"HSE06": 0.38, "DD-r²SCAN": 0.56, "HISS": 0.13, "r²SCAN": 0.32}, "Marcus's_barrier_eV": {"HSE06": 0.62, "DD-r²SCAN": 0.73, "HISS": 0.31, "r²SCAN": 0.61}, "emitted_light_eV": {"HSE06": 0.51, "DD-r²SCAN": 0.53, "HISS": 0.44, "r²SCAN": 0.39}, "its_width_at_0_K_eV": {"HSE06": 0.12, "DD-r²SCAN": 0.11, "HISS": 0.18, "r²SCAN": 0.1}, "absorbed_light_that_frees_the_carrier_eV": {"HSE06": 0.73, "DD-r²SCAN": 0.73, "HISS": 0.84, "r²SCAN": 0.52}, "doubts_on_the_cross_section": "In HSE06 the capture releases over three times its relaxation energy, where one vibration gives far too little, and other routes usually take over.", "direct_multiphonon_cross_section_at_300_K_cm²": {"HSE06": 2e-21, "DD-r²SCAN": 3.5e-23, "HISS": 2.8e-18, "r²SCAN": 1.5e-20}, "its_range_among_the_hybrids_in_decades": 4.9, "in_HSE06": {"coupling_eV_per_u½Å": 0.0075, "coupling_taken_at": "Ga_Si–H_i(-2)", "Sommerfeld_factor_at_300_K": 0.045, "coefficient_at_300_K_cm³_per_s": 4.1e-14, "cross_section_cm²": {"150 K": 1.7e-24, "450 K": 7.6e-20}, "its_activation_energy_near_300_K_eV": 0.25}}, "hole_capture": {"reaction": "Ga_Si–H_i(-2) + h⁺ → Ga_Si–H_i(-1)", "centre": "attractive", "energy_released_eV": {"HSE06": 0.46, "DD-r²SCAN": 0.46, "HISS": 0.65, "r²SCAN": 0.3}, "barrier_rests_on_an_extended_curve_in": "HSE06, DD-r²SCAN and r²SCAN", "barrier_on_the_curves_eV": {"HSE06": 0.5, "DD-r²SCAN": 0.53, "HISS": "not found, as the level stops moving", "r²SCAN": "0.4 to 0.7, by where the extension begins"}, "Marcus's_barrier_eV": {"HSE06": 0.28, "DD-r²SCAN": 0.33, "HISS": 0.25, "r²SCAN": 0.21}, "emitted_light_eV": {"HSE06": 0.36, "DD-r²SCAN": 0.37, "HISS": 0.51, "r²SCAN": 0.25}, "its_width_at_0_K_eV": {"HSE06": 0.09, "DD-r²SCAN": 0.09, "HISS": 0.09, "r²SCAN": 0.05}, "absorbed_light_that_frees_the_carrier_eV": {"HSE06": 0.58, "DD-r²SCAN": 0.57, "HISS": 0.91, "r²SCAN": 0.38}, "doubts_on_the_cross_section": "In HSE06 the capture releases over three times its relaxation energy, where one vibration gives far too little, and other routes usually take over. An attractive centre often captures much faster through its hydrogen-like states.", "direct_multiphonon_cross_section_at_300_K_cm²": {"HSE06": 6.3e-18, "DD-r²SCAN": 2.6e-18}, "its_range_among_the_hybrids_in_decades": 0.4, "in_HSE06": {"coupling_eV_per_u½Å": 0.034, "coupling_taken_at": "Ga_Si–H_i(-1)", "Sommerfeld_factor_at_300_K": 11.0, "coefficient_at_300_K_cm³_per_s": 1.1e-10, "cross_section_cm²": {"150 K": 1.4e-19, "450 K": 7.1e-17}, "its_activation_energy_near_300_K_eV": 0.16}}, "agreement_between_methods": {"the_level_lies": {"in the gap's lower half": "HSE06, DD-r²SCAN, HISS and r²SCAN"}, "the_lower_barrier_on_the_curves_is": {"the electron's": "HSE06", "neither, within 0.05 eV or both too high": "DD-r²SCAN"}, "the_electron's_capture_is": {"inverted": "HSE06, DD-r²SCAN, HISS and r²SCAN"}, "the_hole's_capture_is": {"inverted": "HSE06, DD-r²SCAN, HISS and r²SCAN"}, "range_of_λ_among_the_hybrids_as_percent_of_its_mean": 75}, "atoms_in_HSE06": {"orbital_that_takes_the_carrier": "By Löwdin's projections at x = 0.5 and one k-point, which can make like atoms differ, it has 27% on Ge8 (mostly p) and 8% on H1 (mostly s), and 24% on the half of the atoms that is furthest from the defect.", "bonds_and_near_distances_that_change_most_Å_from_-1_to_-2": ["Ge8–Si1 2.782 → 2.650", "Si1–H1 1.559 → 1.601", "Si1–Ge4 2.399 → 2.375", "Ge5–Si1 2.398 → 2.379", "Ge6–Si1 2.398 → 2.379", "Ge4–Ga1 2.437 → 2.419"], "columns": "atom | place at x = 0, in Å from the defect's middle | move to x = 1, in Å | moments at x = 0 and 1, in μB", "nearest_atoms": ["Ga1 | -0.81 0.81 0.62 | 0.00 0.00 -0.01 | 0.02 0.00", "H1 | 0.81 -0.81 -0.62 | -0.03 0.03 -0.04 | 0.06 0.00", "Si1 | 1.70 -1.70 0.30 | -0.01 0.01 0.00 | 0.07 0.00", "Ge1 | -2.22 2.22 1.99 | 0.00 0.00 -0.01 | 0.00 0.00", "Ge2 | 0.62 2.16 -0.81 | -0.01 0.01 -0.01 | 0.01 0.00", "Ge3 | -2.17 -0.62 -0.81 | -0.01 0.01 -0.01 | 0.01 0.00", "Ge4 | 0.57 -0.57 2.08 | -0.01 0.01 -0.03 | 0.05 0.00", "Si2 | 2.02 0.82 -2.21 | -0.02 -0.01 0.01 | 0.01 0.00", "Si3 | -0.82 -2.02 -2.21 | 0.01 0.02 0.01 | 0.01 0.00", "Ge5 | 3.46 -0.55 -0.85 | -0.02 0.00 0.01 | 0.03 0.00", "Ge6 | 0.55 -3.46 -0.85 | 0.00 0.02 0.01 | 0.03 0.00", "Ge7 | 0.60 -0.60 -3.55 | -0.01 0.01 -0.01 | 0.01 0.00", "Ge8 | 3.30 -3.30 1.92 | -0.08 0.08 -0.10 | 0.26 0.00", "Si4 | 4.72 -1.96 3.33 | -0.02 -0.05 -0.02 | 0.03 0.00", "Si5 | 1.96 -4.72 3.33 | 0.05 0.02 -0.02 | 0.03 0.00"]}, "curves_in_HSE06": {"columns": "x | Q in u½Å | the cell's energy in eV above its own minimum, of Ga_Si–H_i(-1) | of Ga_Si–H_i(-2). Brackets mark a point that the curve leaves out, as one charge's electrons are changing their state there or before it, and a dash one that wasn't obtained.", "points": ["-5.30 | -8.83 | 2.549 | –", "-3.80 | -6.33 | 1.381 | (2.343)", "-2.49 | -4.15 | 0.601 | 1.352", "-1.21 | -2.01 | 0.141 | 0.575", "0.00 | 0.00 | 0.000 | 0.124", "0.25 | 0.42 | 0.006 | 0.070", "0.50 | 0.83 | 0.024 | 0.032", "0.75 | 1.25 | 0.054 | 0.008", "1.00 | 1.67 | 0.096 | 0.000", "2.05 | 3.41 | (0.389) | 0.149", "3.08 | 5.14 | (0.902) | 0.620", "4.07 | 6.79 | – | 1.424", "5.05 | 8.42 | – | 2.633"]}, "host_crystal": {"primitive_cell_Å": ["2.7734 -2.7734 0.0000", "-2.7734 0.0000 -2.7734", "2.7734 2.7734 0.0000"], "supercell_matrix": [[3, 6, 3], [3, 0, 3], [3, 0, -3]], "nearest_image_Å": 16.6, "means_over_directions_in_HSE06": {"optical_permittivity": 12.37, "static_permittivity": 12.4}, "masses_of_one_band_and_valley_in_HSE06": {"electron": {"density_of_states": 0.33, "harmonic_mean": 0.26}, "hole": {"density_of_states": 0.46, "harmonic_mean": 0.16}}}, "notes_on_the_results": {"notes_with_values_in_HSE06_unless_they_name_another_method": ["This Ga_Si–H_i(-1) lies 0.06 eV above the lowest that was found at that charge, and so is metastable. The level between the two charges' lowest states is at 0.52 eV from the valence band's edge.", "Ga_Si–H_i(-1) is never the lowest charge (a negative U), by at least 0.53 eV: 0 and -2 are equal at 1.05 eV from the valence band's edge.", "In the search for starts this pair at -2 lay above its separated parts at every Fermi level, so there it isn't bound, and would last only while they can't move.", "In HSE06, DD-r²SCAN and r²SCAN part of the carrier's orbital lies far from the defect's middle, so its values may depend on the cell's size.", "In HISS the level stops moving along the line before it reaches the valence band. An excited state, which an extended curve may follow, or other motions could still take it there, so this doesn't show that holes are captured slowly."]}, "run_times": ["HSE06 relaxation and search for lower electronic states in our DFT code, 4 runs (217 atoms): 44 to 63 s each on one H100.", "HSE06 in our DFT code: both charges' relaxations, the points of both curves, and the searches for lower electronic states (217 atoms): 546 s on one H100.", "HSE06 relaxation of the perfect supercell, and band edges in the primitive cell, in our DFT code (216 atoms): 21 s on one H200.", "HSE06 electron–phonon couplings with the band edges in our DFT code (217 atoms): 559 s on one H100.", "DD-r²SCAN in our DFT code: both charges' relaxations, the points of both curves, and the searches for lower electronic states (217 atoms): 743 s on one H100.", "DD-r²SCAN relaxation of the perfect supercell, and band edges in the primitive cell, in our DFT code (216 atoms): 23 s on one H200.", "HISS in our DFT code: both charges' relaxations, the points of both curves, and the searches for lower electronic states (217 atoms): 564 s on one H100.", "HISS relaxation of the perfect supercell, and band edges in the primitive cell, in our DFT code (216 atoms): 36 s on one H200.", "r²SCAN in our DFT code: both charges' relaxations, the points of both curves, and the searches for lower electronic states (217 atoms): 4,816 s on 32 vCPUs (AMD EPYC 9755).", "r²SCAN relaxation of the perfect supercell, and band edges in the primitive cell, in our DFT code (216 atoms): 63 s on 32 vCPUs (AMD EPYC)."]}